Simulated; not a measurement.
{"formula": "TlS", "space_group": "I4/mcm", "property": "relaxed structure and ground state", "method": {"name": "PBE0", "program": "dft", "in_general": "The crystal is relaxed with density functional theory in a plane-wave PAW code, using PBE0, a hybrid functional with a quarter of exact exchange, with spin. DFT starts from a learned potential's guess (PET-MAD or PET-OMat) where that lies near the starting structure, and from the starting structure too where the guess goes far. A few collinear magnetic orders are tried wherever a moment survives, and the relaxation keeps the starting symmetry unless such an order lowers it. All this is at 0 K, for perfectly ordered crystals, without zero-point energy, spin–orbit coupling, a Hubbard U or long-range dispersion forces. Here r²SCAN relaxes each crystal first and searches its magnetic orders. PBE0 then relaxes it again on a coarser k-mesh, and its energy is corrected to the usual mesh by the change that r²SCAN shows between the two. In HSE06, where we tested it, that leaves an error of about 2 meV per atom in an insulator, and up to 20 in a metal. Where both functionals give a crystal no moments and a gap of over 0.15 eV, and r²SCAN shows that the coarser mesh displaces its structure, that is corrected in the same way.", "caveats": ["Here k is in the reciprocal axes of the conventional cell. PBE0 is meant for wide gaps. In our tests, those that it put under 5 eV were 0.5 eV too wide on average, though ZnO's and AgCl's were a little too narrow.", "Spin–orbit coupling, which is left out, may narrow this gap. In our tests on 202 insulators with thallium, pooled over methods from PBE and r²SCAN to hybrids and G₀W₀, it took 0.15 eV off the gap in the median, and up to 1.0."]}, "structure": {"cell": {"a": 7.934, "c": 6.889}, "sites": [["Tl", "4a", 0, 0, 0.25], ["Tl", "4b", 0, 0.5, 0.25], ["S", "8h", 0.1679, 0.6679, 0]], "relaxed_in": "PBE0", "starting_structure": "a measured one from the Crystallography Open Database", "before_relaxation": {"space_group": "I4/mcm", "cell": {"a": 7.786, "c": 6.8}, "sites": [["Tl", "4a", 0, 0, 0.25], ["Tl", "4b", 0, 0.5, 0.25], ["S", "8h", 0.179, 0.679, 0]]}}, "values": {"volume_Å3_per_atom": 27.1, "density_g_per_cm3": 7.24, "formation_energy_eV_per_atom": -0.277, "band_gap_eV": 2.17, "least_direct_gap_eV": 2.25, "magnetic_order": "none"}, "measured": ["Measured at an unlisted temperature: a = 7.786 Å and c = 6.800 Å (Hahn and Klingler, Zeitschrift für anorganische und allgemeine Chemie 260, 110, 1949; COD 1538054). The relaxed volume is 5.2% larger. In the measured cell, the relaxed fractional coordinates put every atom within 0.13 Å of its measured place."], "notes_on_the_results": {"notes": ["Relaxed TlS: space group I4/mcm, 8 atoms in the primitive cell, 27.10 Å³ per atom, 7.24 g/cm³", "Neighbours: Tl1 has 8 S at 3.42 Å and 2 Tl at 3.44 Å [TlS₈ square antiprism]. Tl2 has 4 S at 2.55 Å [TlS₄ tetrahedron, angles 95 to 117°]. S has 6 Tl (2 at 2.55 and 4 at 3.42 Å, the nearest two 85° apart).", "Formation energy: −0.277 eV per atom, from hcp Tl (space group P6_3/mmc) and orthorhombic S₈ (space group Fddd).", "Magnetism: no moments.", "r²SCAN had relaxed the crystal to 26.75 Å³ per atom.", "Band gap (PBE0): 2.17 eV, indirect, from the zone-boundary point k = (1, 0, 0) to a point near k = (0.5, 0.5, 0.25). The least direct gap is 2.25 eV, at the zone-boundary point k = (1, 0, 0). Spin–orbit coupling, which is left out, may narrow this gap. In our tests on 202 insulators with thallium, pooled over methods from PBE and r²SCAN to hybrids and G₀W₀, it took 0.15 eV off the gap in the median, and up to 1.0. On this structure r²SCAN's gap is 1.06 eV, and its least direct gap is 1.34 eV. Here k is in the reciprocal axes of the conventional cell. PBE0 is meant for wide gaps. In our tests, those that it put under 5 eV were 0.5 eV too wide on average, though ZnO's and AgCl's were a little too narrow."]}, "run_times": {"this_calculation": ["r²SCAN single point, 3 runs (8 atoms): from 4 s (45 k-points) to 24 s (45 k-points, spin-polarised) on 4 vCPUs (Intel Xeon), summing to 36 s.", "r²SCAN relaxation, 2 runs (8 atoms, 4 steps): 28 s (45 k-points) and 29 s (192 k-points) on 4 vCPUs (Intel Xeon).", "PBE0 relaxation (8 atoms, 45 k-points, 6 steps): 7.0 min on 16 vCPUs (AMD EPYC).", "r²SCAN single point with band energies, 2 runs (8 atoms, 45 k-points): 4 s (bands at 11 k-points) and 8 s (bands at 37 k-points) on 4 vCPUs (Intel Xeon).", "PBE0 single point with band energies (8 atoms, 4×4×4 k-mesh, bands at 3 k-points): 24 s on 16 vCPUs (AMD EPYC).", "Together these used 2.1 vCPU-hours."]}}